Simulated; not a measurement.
{"formula": "CaMoN3", "space_group": "C2/m", "property": "elastic stiffness", "method": {"name": "r²SCAN, from the stresses under strains of about 1% with the atoms relaxed, at 0 K", "program": "dft", "known_error": "In our tests of r²SCAN on semiconductors and insulators without moments, the bulk modulus was typically 6% from the measured one (167 crystals), and the shear modulus 4%, mostly too high (57)."}, "notes": ["The constants are the independent ones, in Voigt's notation, with x along a and y in the plane of a and b.", "The first three moduli are a polycrystal's, as Hill's means of Reuss's and Voigt's bounds, and they give the sound speeds and the Debye temperature. The hydrostatic bulk modulus is a single crystal's, in the limit of zero pressure. The minimum conductivity is Cahill's estimate of what vibrations alone would carry in the same solid fully disordered, at high temperature, and isn't the crystal's.", "An elastically stable crystal can still have unstable vibrations.", "The remaining notes are on the crystal's structure and ground state.", "The gap in r²SCAN is typically 20 to 30% too narrow, by our tests."], "caution": "The crystal's structure or ground state is in some doubt; see the notes after the results.", "values": {"bulk_modulus_GPa": 113, "shear_modulus_GPa": 52.8, "young_modulus_GPa": 137, "poisson_ratio": 0.3, "elastically_stable": true, "elastic_constants_GPa": {"C11": 148, "C12": 84.1, "C13": 60.9, "C22": 225, "C23": 98.1, "C33": 199, "C44": 59.0, "C55": 55.6, "C66": 53.6, "C15": -15.9, "C25": 3.5, "C35": -1.4, "C46": 22.3}, "density_g_per_cm3": 4.23, "hydrostatic_bulk_modulus_GPa": 109, "bulk_modulus_bounds_GPa": [109, 118], "shear_modulus_bounds_GPa": [50.0, 55.5], "universal_anisotropy_index": 0.63, "bulk_over_shear_modulus": 2.15, "young_moduli_along_x_y_z_GPa": [108, 152, 151], "linear_compressibilities_along_x_y_z_per_TPa": [4.99, 1.31, 2.87], "longitudinal_sound_speed_km_per_s": 6.59, "transverse_sound_speed_km_per_s": 3.53, "mean_sound_speed_km_per_s": 3.94, "debye_temperature_K": 487, "minimum_lattice_thermal_conductivity_W_per_m_K": 1.3}, "structure": {"cell": {"a": 12.263, "b": 3.693, "c": 6.378, "beta": 104.81}, "sites": [["Ca", "4i", 0.1234, 0, 0.3312], ["Mo", "4i", 0.3492, 0, 0.1418], ["N", "4i", 0.1783, 0, 0.9859], ["N", "4i", 0.3437, 0, 0.415], ["N", "4i", 0.4973, 0, 0.8916]], "relaxed_in": "r²SCAN", "starting_structure": "a calculated one from the Materials Project"}, "ground_state": {"method": "r²SCAN", "program": "dft", "energy_above_hull_meV_per_atom": 115, "magnetic_order": "none"}, "notes_on_the_results": {"notes": ["The remaining notes are on the crystal's structure and ground state.", "Learned potentials relaxed some other structures of this formula and put them higher, and DFT didn't calculate them, so one may still be lower."]}, "run_times": {"this_property": ["r²SCAN relaxation in a fixed cell for the elastic constants, 9 runs (10 atoms, 128 k-points): from 5 s (1 step) to 12 s (6 steps) on 16 vCPUs, summing to 84 s."]}}